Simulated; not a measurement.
{"property": "XPS core-level shifts at a defect", "host": "bulk 2H-MoS₂", "formula": "MoS2", "space_group": "P6_3/mmc", "defect": "F on a site of S next to O on a site of S", "symbol": "F_S–O_S(+1)", "charge": 1, "series": ["Core-level shifts of F in bulk 2H-MoS₂", "Core-level shifts of O in bulk 2H-MoS₂", "Core-level shifts of the host's atoms around a guest on a site of S next to O on a site of S in bulk 2H-MoS₂"], "method": "Every value is calculated by DFT, and not measured, in the plane-wave PAW program VASP 6.6.1. The cell has 120 sites, on the measured lattice (Physical Review B 65, 0921051, 2002), with one mean-value k-point, a cutoff of 410 eV and the PAW files F, Mo_sv, O and S_GW. The start is the lowest state of this charge in an earlier search of many sites, shapes and spins, in r²SCAN and HSE06. Its relaxation is in the meta-GGA r²SCAN, as a closed shell. That state's bonds, charges and core levels are used to choose at most three atoms, within 5.5 Å of the defect. On that structure, r²SCAN, the screened hybrid HSE06 and the GGA PBEsol give each one's binding energy as the difference of two total energies (ΔSCF), without and with a whole core hole. Its electron leaves the cell, the valence electrons relax, and the atoms and the other core electrons are held. The hole has no spin, and there is no spin–orbit coupling. Such an energy holds a constant of the PAW file, so only its shift is given, from a reference in the same supercell. Our own code aligns each cell with the perfect one by its far atoms' core levels, and takes out the potential of a charged defect's images, as Kumagai and Oba's point charges (Phys. Rev. B 89, 195205) in the crystal's calculated static permittivity. Bader charges are from critic2, with the smooth valence density summed in the whole density's basins, so they can differ from all-electron ones. The warm-ups start from neutral atoms' density, which in a charged cell draws a harmless warning from VASP's mixer (BRMIX).", "definitions": "A positive shift is to a higher binding energy. It's that between two peaks of one sample, with one Fermi level, in the limit of few defects. A defect that moves the Fermi level also moves all the peaks together, which isn't counted. A charged defect's own potential is counted, with no screening by free carriers or by a nearby defect of the other sign. The initial-state part is from the Kohn–Sham core level in the ground state, and the screening part is the rest, which is negative where the electrons screen the hole better than at the reference. The final state is the one that an SCF with a closed shell reached, and there are no satellites, widths or intensities. Few atoms lie beside a dilute defect, so a shift doesn't show that its peak could be seen. A small v is a vacancy.", "lab_check": "This method missed its lab check, whose mark was a mean miss of 25%. On 36 shifts of a host's atom with one or two known bonds changed, r²SCAN's mean miss was 0.63 eV, or 56% of the measured shifts' mean size (59% in HSE06 and 52% in PBEsol). Of the 34 that were measured at 0.3 eV or more, it gave 33 the right sign and 1 almost no shift, but it gave the smaller shift of Si–H in silicon the wrong sign. All are lines of O, C, Si, Ge or As, so no metal's line was checked, and none was measured at a lone defect in a bulk crystal. They are of the same bond at a surface, at an interface or in a film, where its strain, screening and charge differ. Our shift was too large in 13 of the 14 where our defect was charged (mostly O–H), and too small in 15 of the 22 where it was neutral. On 6 shifts between two forms of a guest, mostly in heavily doped or implanted samples, r²SCAN's mean miss was 2.55 eV (89%), with every sign right. Most of that miss is from two shifts in SiO₂ between forms of opposite charge, which it made about 2.5 times too large.", "known_error": "In our tests in r²SCAN, a cell about twice as large moved 35 shifts at 16 charged defects by a mean 0.02 eV (1.5% of their mean size) and at most 0.08, and 12 shifts at 6 neutral ones by a mean 0.04 eV (6%) and at most 0.15, at a deep defect in silicon. A cutoff of 600 eV with harder PAW files for the light elements moved 20 shifts by a mean 0.01 eV (0.7%). Like atoms' core levels in the perfect cells differ by up to 0.04 eV, and mostly by under 0.01, so a shift of under 0.1 eV means little. Searching 61 defects again, with three times the random moves, found a lower state at 7 of their 183 stable charges (4%).", "notes": ["In our test on one pair of gas molecules, the frozen core of this PAW file for Mo made the Mo 3d shift 7% larger than all-electron ΔSCF's in PySCF."], "lines": [{"line": "F 1s", "atom": "F1", "which": "the defect's own F", "neighbours_in_r²SCAN": "3 Mo at 2.21 to 2.22 Å and 1 O at 2.38 Å", "Bader_charge_in_r²SCAN_e": -0.7, "against": "the line of F_S(-1) in the same crystal", "shift_eV": {"r²SCAN": 2.45, "HSE06": 2.56, "PBEsol": 2.36}, "agreement_between_methods": "The three methods agree on the sign. They span 0.20 eV, or 8% of their mean size.", "parts_in_r²SCAN_eV": {"initial_state": 2.31, "screening": 0.14}, "alignment_and_images_included_in_r²SCAN_eV": 0.46, "reference_sites_in_r²SCAN": [{"neighbours": "2 Mo at 2.16 Å and 2 S at 2.80 Å", "Bader_charge_e": -0.73}]}, {"line": "O 1s", "atom": "O2", "which": "the defect's own O", "neighbours_in_r²SCAN": "3 Mo at 2.04 Å and 1 F at 2.38 Å", "Bader_charge_in_r²SCAN_e": -1.04, "against": "the line of O_S(0) in the same crystal", "shift_eV": {"r²SCAN": 0.73, "HSE06": 0.75, "PBEsol": 0.69}, "agreement_between_methods": "The three methods agree on the sign. They span 0.06 eV, or 8% of their mean size.", "parts_in_r²SCAN_eV": {"initial_state": 0.64, "screening": 0.09}, "alignment_and_images_included_in_r²SCAN_eV": 0.21, "reference_sites_in_r²SCAN": [{"neighbours": "3 Mo at 2.06 to 2.07 Å", "Bader_charge_e": -1.03}]}, {"line": "Mo 3d", "atom": "Mo3", "which": "the Mo whose bonds the defect changes most, or one of several such, which is on or near a site of its own, 2.0 Å from the nearest part of the defect", "neighbours_in_r²SCAN": "1 O at 2.04 Å, 1 F at 2.22 Å and 4 S at 2.38 Å", "Bader_charge_in_r²SCAN_e": 1.46, "against": "the line of Mo in the perfect crystal", "shift_eV": {"r²SCAN": 0.94, "HSE06": 1.01, "PBEsol": 0.89}, "agreement_between_methods": "The three methods agree on the sign. They span 0.12 eV, or 13% of their mean size.", "parts_in_r²SCAN_eV": {"initial_state": 1.02, "screening": -0.08}, "alignment_and_images_included_in_r²SCAN_eV": 0.15, "reference_sites_in_r²SCAN": [{"neighbours": "6 S at 2.40 Å", "Bader_charge_e": 1.26}]}], "structure_in_r²SCAN": {"shape": "One F lies on a 3-fold site of S, with 3 Mo at 2.21 to 2.22 Å and 1 O at 2.38 Å. One O lies 0.54 Å from a 3-fold site of S, with 3 Mo at 2.04 Å and 1 F at 2.38 Å. Those two atoms are 2.38 Å apart.", "largest_force_eV_per_Å": 0.02, "triplet_above_the_closed_shell_at_this_structure_and_k_point_eV": 0.99, "nearest_and_most_shifted_atoms": {"columns": "atom, x, y and z (Å from the defect's middle), Bader charge (e), and initial-state shift (eV; F 1s, Mo 3d, O 1s and S 2p) from its own site in the perfect crystal, or for one of the defect's own atoms from its reference", "rows": ["F1 0.000 -0.001 -1.190 -0.70 +2.31", "O2 0.001 0.001 1.190 -1.04 +0.64", "Mo3 1.524 0.879 0.160 +1.46 +1.02", "Mo4 0.000 -1.756 0.160 +1.45 +1.02", "Mo5 -1.523 0.879 0.161 +1.45 +1.02", "S6 1.580 2.696 -1.379 -0.61 +0.51", "S7 1.549 -2.717 -1.377 -0.61 +0.50", "S8 -1.549 -2.718 -1.376 -0.61 +0.50", "S9 -1.579 2.698 -1.378 -0.61 +0.51", "S10 -3.130 0.021 -1.376 -0.61 +0.51", "S11 3.132 0.020 -1.377 -0.61 +0.51", "S12 1.578 2.672 1.727 -0.60 +0.52", "S13 -1.577 2.674 1.727 -0.60 +0.52", "S14 1.527 -2.702 1.726 -0.60 +0.52", "S15 -1.527 -2.703 1.726 -0.60 +0.51", "S16 3.110 0.032 1.726 -0.60 +0.52", "S17 -3.109 0.032 1.727 -0.60 +0.52"]}, "references": {"F_S(-1)": "One F lies 0.46 Å from a 3-fold site of S, with 2 Mo at 2.16 Å and 2 S at 2.80 Å.", "O_S(0)": "One O lies 0.50 Å from a 3-fold site of S, with 3 Mo at 2.06 to 2.07 Å."}, "primitive_cell_Å": ["3.1690 0.0000 0.0000", "-1.5845 2.7444 0.0000", "0.0000 0.0000 12.3240"], "supercell_matrix": [[4, 0, 0], [0, -1, -1], [3, 5, 0]], "nearest_image_Å": 12.7}, "run_times": ["r²SCAN relaxation in VASP, with core levels and a triplet's single point, 3 runs (120 atoms): 578 to 794 s each on 16 vCPUs (AMD EPYC, Intel Xeon).", "r²SCAN relaxation of the perfect cell in VASP, with core levels (120 atoms): 295 s on 16 vCPUs (AMD EPYC).", "r²SCAN single point in VASP, and its Bader charges in critic2, 4 runs (120 atoms): 214 to 639 s each on 16 vCPUs (AMD EPYC).", "r²SCAN single points without a core hole and with each, in VASP, from a semilocal warm-up, 5 runs (120 atoms): 505 to 1,199 s each on 16 vCPUs (AMD EPYC, Intel Xeon).", "HSE06 single point without a core hole, in VASP, from a semilocal warm-up, 4 runs (120 atoms): 966 to 1,935 s each on 16 vCPUs (AMD EPYC, Intel Xeon).", "HSE06 single point with a core hole, in VASP, from a semilocal warm-up, 7 runs (120 atoms): 1,043 to 1,885 s each on 16 vCPUs (AMD EPYC, Intel Xeon).", "PBEsol single points without a core hole and with each, in VASP, from a semilocal warm-up, 5 runs (120 atoms): 191 to 1,880 s each on 16 vCPUs (AMD EPYC, Intel Xeon).", "PBEsol single point without a core hole, in VASP, from a semilocal warm-up (120 atoms): 118 s on 16 vCPUs (AMD EPYC)."]}